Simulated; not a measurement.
{"formula": "LiTaF6", "space_group": "R-3", "property": "doping limits", "method": {"name": "r²SCAN supercells of the charged native defects, at one k-point, corrected for their size, and set against HSE06's band edges", "program": "VASP 6.6.1, with our DFT code for the band edges and the permittivity, and pydefect 0.10.1 for the correction", "known_error": "Where two crystals' limits differed by 0.75 eV or more, the one with the lower value had reached the higher measured carrier density in 26 of 26 p-type pairs, mostly against three oxides, and 36 of 47 n-type ones, and in wide gaps the limits can be too hopeful by 0.7 eV or more."}, "notes": ["The limits are from vacancies of Li, Ta and F; the vacancy of a whole TaF₆ ion; interstitial Li, Ta and F; the antisites F on Li, F on Ta, Li on F, Ta on F, Ta on Li and Li on Ta. Net charges are in brackets, with any spin. With its electrons paired, each is taken at its usual charges, or, if it has none, at growing charges of both signs, up to one that is too great for it, and beyond 4 only as far as its ions' full charges lead. Unpaired electrons are tried where one of those states has a level for them. A listed state needn't be the defect's stable one anywhere in the gap, and at a high charge may include carriers that the host traps beside it. No molecular ion was calculated as an interstitial. The supercell has 64 atoms, and its images lie 10.4 Å apart. There, at one mean-value k-point, away from Γ, VASP relaxed 68 defect structures with PBEsol, and then, with r²SCAN, each defect's best at each charge that it held. A relaxation stops, often at its first step in the second functional, once it is predicted to gain under 4 meV more in the first or 8 meV in the second, and that gain is counted. One that runs out of steps may have up to 50 meV left. The size correction (after Kumagai and Oba) uses a static permittivity of 6.0 to 6.3 by axis.", "A limit is the Fermi level at which the first of these native defects costs nothing, and says nothing of whether a dopant dissolves or is shallow. The growth may be as rich in F as the element is at 0 K, and isn't limited by the hot gas.", "The remaining notes are on the crystal's structure and ground state.", "The gap of a halide in r²SCAN is typically 25 to 35% too narrow, by our tests.", "With spin–orbit coupling a gap in r²SCAN is usually too narrow, so it needn't be nearer the real one than the gap without."], "caution": "Some of these results are doubtful; see the notes after them.", "structure": {"cell": {"a": 5.205, "c": 13.618}, "sites": [["Li", "3a", 0, 0, 0], ["Ta", "3b", 0, 0, 0.5], ["F", "18f", 0.0088, 0.4023, 0.2475]], "relaxed_in": "r²SCAN", "starting_structure": "a calculated one from the Materials Project"}, "values": {"host_band_gap_eV": 8.61, "p_type_limit_above_valence_band_eV": 1.11, "n_type_limit_below_conduction_band_eV": 0.45, "growth_for_these_limits": "the best for each doping", "are_only_lower_bounds": true}, "ground_state": {"method": "r²SCAN", "program": "our DFT code", "energy_above_hull_meV_per_atom": 0, "magnetic_order": "none"}, "notes_on_the_results": {"notes": ["Aligned by the mean electrostatic potential, HSE06's valence-band top lies 1.07 eV below r²SCAN's, and its conduction-band bottom 0.47 eV above r²SCAN's, whose gap is 7.08 eV with the supercell's settings. These values leave out spin–orbit coupling, which narrows the ground state's gap by 0.15 eV. HSE06 can make a gap this wide too narrow, and both limits too hopeful. In our tests the limits were up to 0.7 eV too hopeful in main-group oxides and nitrides, and the gaps fell shortest in salts, while those of titanates and a tantalate were about right. The chemical potentials are bounded by the crystal's competing phases, calculated in our DFT code with r²SCAN at 0 K. Any lower form of its own formula is ignored.", "p-type limit: 1.11 eV, counted from the valence-band top into the gap. With the Fermi level there, interstitial Li (+) costs nothing. This is in the growth that favours p-type doping most, with chemical potentials, counted from the elements at 0 K, of −7.12 eV for Li, −20.81 eV for Ta and 0.00 eV for F, in equilibrium with F₂ and solid TaF₅ from the Materials Project.", "In that growth, with the Fermi level at the valence-band top, the formation energies, in the order in which the donors would pin it, are −1.11 eV for interstitial Li (+), −1.00 eV for the TaF₆ vacancy (+), −3.36 eV for Ta on Li (4+), −1.31 eV for F on Ta (2+, spin 1), −0.58 eV for the F vacancy (+), −0.53 eV for interstitial F (+), −0.51 eV for F on Ta (+, spin 1/2), −0.95 eV for Li on F (2+), 0.78 eV for Ta on Li (3+, spin 1/2), 1.32 eV for interstitial Ta (5+), 4.26 eV for interstitial Ta (4+, spin 1/2), 1.38 eV for F on Li (+, spin 1/2), 12.15 eV for Ta on F (3+, spin 1/2), 5.77 eV for Li on F (+, spin 1/2), 17.94 eV for Ta on F (2+) and 24.44 eV for Ta on F (+, spin 1/2). For a lower form of interstitial Ta (5+), Ta on F (4+) and Ta on F (6+) there is only a rough estimate from PBEsol, by which each would pin the Fermi level later. Interstitial Li (+) has 6 F at 1.95 to 2.27 Å.", "n-type limit: 0.45 eV, counted from the conduction-band bottom into the gap. With the Fermi level there, the Li vacancy (−) costs nothing. This is in the growth that favours n-type doping most, with chemical potentials, counted from the elements at 0 K, of −2.02 eV for Li, 0.00 eV for Ta and −4.32 eV for F, in equilibrium with elemental Ta and solid LiF from the Materials Project.", "In that growth, with the Fermi level at the conduction-band bottom, the formation energies, in the order in which the acceptors would pin it, are −0.45 eV for the Li vacancy (−), −0.19 eV for interstitial F (−), 0.11 eV for F on Li (2−), 2.04 eV for Li on Ta (4−), 5.54 eV for Li on Ta (3−, spin 1/2), 1.96 eV for the F vacancy (−), 5.26 eV for Ta on F (2−), 3.25 eV for Li on F (−, spin 1/2), 4.60 eV for F on Li (−, spin 1/2) and 5.31 eV for Ta on F (−, spin 1/2). For the Ta vacancy (5−) and F on Ta (4−) there is only a rough estimate from PBEsol, by which each would pin the Fermi level later. Around the Li vacancy (−), its 6 nearest F (at first 2.01 Å away) move about 0.1 Å outwards.", "F on Li (2+), F on Li (4+), F on Li (3+), F on Ta (3+), Li on F (4+), Li on F (3+) and Ta on Li (5+) are left out, since each doesn't hold that charge here, and takes electrons from the valence band or from distant atoms. Li on F (2−) and Li on Ta (5−) are left out, since each doesn't hold that charge here, and gives electrons to the conduction band or to distant atoms. F on Ta (4+), F on Li (4−), F on Ta (2−), F on Ta (6−) and Ta on F (4−) are left out, since each gave no energy, so a limit may in truth lie deeper in the gap. Whether a defect holds a charge was tested only in PBEsol or r²SCAN, so a state that is left out might be held with the Fermi level between r²SCAN's band edge and HSE06's. The n-type limit lies beyond r²SCAN's own band edge, so such a state could pin the Fermi level sooner. One of the runs for each of F on Ta (2+, spin 1), Ta on F (+, spin 1/2), F on Ta (4−) and Li on F (2−) gave no usable energy, so a cheaper form may have been missed. A hole or an electron in a wide orbital that is made of a band's own states is taken to move with that band's edge from r²SCAN to HSE06. The formation energies above include that change, which is 1.07 eV for F on Li (+, spin 1/2).", "A self-trapped hole in the perfect crystal, which isn't counted here, costs nothing with the Fermi level 2.19 eV above the valence-band top, so by this method it pins the Fermi level there first.", "A self-trapped electron in the perfect crystal, which isn't counted here, costs nothing with the Fermi level 1.37 eV below the conduction-band bottom, so by this method it pins the Fermi level there first."]}, "run_times": {"this_property": ["Our DFT code, r²SCAN single point (8 atoms, 98 k-points): 5 s on 4 vCPUs (AMD EPYC).", "Our DFT code, HSE06 single point with band energies (8 atoms, 4×4×4 k-mesh, bands at 1 k-point): 12 s on 16 vCPUs (AMD EPYC).", "Our DFT code, r²SCAN single point with band energies (8 atoms, 6×6×6 k-mesh, bands at 4 k-points): 6 s on 4 vCPUs (AMD EPYC).", "Our DFT code, r²SCAN DFPT Γ-point phonons, permittivity and Born charges with their ground state (8 atoms, 98 k-points, further k-points of its own for the field's response): 13 s on 16 vCPUs (AMD EPYC).", "pydefect, finite-size charge corrections, 85 runs: 2 to 3 s each on 4 vCPUs, summing to 3.4 min.", "Its runs, timed or not, include those on the perfect crystal, and any on an element, but not those behind its hull of competing phases."]}}